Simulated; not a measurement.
{"formula": "K2Cu2USe4", "space_group": "C2/m", "property": "band gap", "method": {"name": "HSE06, without phonons or spin–orbit coupling", "program": "dft", "known_error": "We have no test on such magnets, and in our tests on four magnetic dioxides of actinides HSE06 missed the measured gap by 0.3 eV on average."}, "notes": ["Whether the gap is direct is judged in the zone of the magnetic cell, which is twice as large as the crystal's primitive cell and folds its bands.", "Spin–orbit coupling, which is left out, splits a partly filled f shell, and may change this gap markedly.", "The remaining notes are on the crystal's structure and ground state.", "A partly filled 5f shell has several states in r²SCAN, and a calculation can end in one that is up to 0.1 eV per atom above the lowest, with another gap and another ranking of the magnetic orders.", "The ground state's moments on uranium are the spins alone, without the orbital moments that spin–orbit coupling brings. The real moments on uranium, and their order, may be quite different, or they may vanish.", "r²SCAN puts the filled 5f levels of uranium too high and the empty ones too low, so the real gap may be much wider than r²SCAN's.", "r²SCAN+rVV10 can choose the wrong magnetic order, or give one to a crystal that really has none."], "caution": "The crystal's structure or ground state is in some doubt; see the notes after the results.", "values": {"band_gap_eV": 1.69, "gap_type": "direct", "least_direct_gap_eV": 1.69, "band_gap_with_spin_orbit_eV": null}, "structure": {"cell": {"a": 14.761, "b": 4.08, "c": 7.798, "beta": 109.92}, "sites": [["K", "4i", 0.1349, 0, 0.5624], ["Cu", "4i", 0.3172, 0, 0.0112], ["U", "2a", 0, 0, 0], ["Se", "4i", 0.2014, 0, 0.1818], ["Se", "4i", 0.4786, 0, 0.2403]], "relaxed_in": "r²SCAN+rVV10", "starting_structure": "a calculated one from the Alexandria database"}, "ground_state": {"method": "r²SCAN+rVV10", "program": "dft", "energy_above_hull_meV_per_atom": 0, "band_gap_eV": 0.51, "band_gap_with_spin_orbit_eV": 0.52, "magnetic_order": "antiferromagnetic"}, "notes_on_the_results": {"notes": ["HSE06 with spin–orbit coupling isn't set up here for magnets. The change that the coupling makes in r²SCAN+rVV10 would leave a gap of 1.70 eV, but what it does to this partly filled shell there needn't hold in HSE06.", "The remaining notes are on the crystal's structure and ground state.", "The ground state's band edges weren't searched for again with spin–orbit coupling, so its gap with that may be too wide."]}, "run_times": {"this_property": ["HSE06 single point with band energies, with its SCF unconverged, 2 runs (18 atoms, 18 k-points, bands at 6 k-points, spin-polarised): 5.5 to 8.2 min each on 16 vCPUs (Intel Xeon).", "PBEsol+U single point, 3 runs (18 atoms, 6 k-points, spin-polarised): 36 s to 5.2 min each on 4 vCPUs (Intel Xeon), summing to 7.3 min.", "PBEsol+U search for the lowest filling of the orbitals (18 atoms, 6 k-points, spin-polarised, light settings): 12 min on 4 vCPUs (Intel Xeon).", "HSE06 single point with band energies (18 atoms, 18 k-points, bands at 6 k-points, spin-polarised): 4.6 h on 16 vCPUs (Intel Xeon).", "Together these used 79 vCPU-hours."]}}